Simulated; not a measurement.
{"formula": "RbC8", "space_group": "Fddd", "property": "relaxed structure and ground state", "method": {"name": "optB88-vdW", "program": "VASP 6.6.1", "in_general": "The crystal is relaxed with density functional theory in VASP, a plane-wave PAW code, using optB88-vdW, a nonlocal van der Waals functional, with spin. DFT starts from a learned potential's guess (PET-MAD or PET-OMat) where that lies near the starting structure, and from the starting structure too where the guess goes far. A few collinear magnetic orders are tried wherever a moment survives, and the relaxation keeps the starting symmetry unless such an order lowers it. All this is at 0 K, for perfectly ordered crystals, without zero-point energy, spin–orbit coupling or a Hubbard U. VASP gives the energies, forces and stresses, and our own optimiser moves the atoms and the cell, with the stress corrected for the finite cutoff."}, "structure": {"origin_choice": 2, "cell": {"a": 4.965, "b": 8.6, "c": 22.559}, "sites": [["Rb", "8a", 0.125, 0.125, 0.125], ["C", "32h", 0.1251, 0.2917, 0], ["C", "32h", 0.125, 0.2917, 0.5013]], "relaxed_in": "optB88-vdW", "starting_structure": "a calculated one from the Alexandria database", "before_relaxation": {"space_group": "Fddd", "origin_choice": 2, "cell": {"a": 4.96, "b": 8.593, "c": 22.802}, "sites": [["Rb", "8a", 0.125, 0.125, 0.125], ["C", "32h", 0.125, 0.2916, 0], ["C", "32h", 0.1249, 0.2917, 0.501]]}}, "values": {"volume_Å3_per_atom": 13.38, "density_g_per_cm3": 2.5, "formation_energy_eV_per_atom": -0.047, "band_gap_eV": 0.0, "magnetic_order": "none"}, "notes_on_the_results": {"notes": ["Relaxed RbC₈: space group Fddd, 18 atoms in the primitive cell, 13.38 Å³ per atom, 2.50 g/cm³", "Neighbours: Rb has 12 C (8 at 3.16 and 4 at 3.19 Å). C1 has 3 C at 1.43 Å and 2 Rb at 3.16 Å. C2 has 3 C at 1.43 Å and 1 Rb at 3.19 Å.", "Formation energy: −0.047 eV per atom, from bcc Rb (space group Im-3m) and graphite (space group P6_3/mmc).", "Magnetism: no moments survive from a start with parallel spins.", "Band gap (optB88-vdW): none, so it is a metal. The density of states at the Fermi level, averaged over about 0.1 eV, is 0.20 per eV per atom."]}, "run_times": {"this_calculation": ["The learned potential PET-MAD, first guess at the structure, which DFT may not use (18 atoms): 13 s on 4 vCPUs (AMD EPYC).", "VASP, optB88-vdW single point, 2 runs (18 atoms): 99 s (30 k-points, spin-polarised, light settings) and 1.8 min (225 k-points) on 32 vCPUs.", "The learned potential PET-OMat, finite-difference Hessian to precondition DFT's relaxation, 2 runs (18 atoms): 10 s each on 4 vCPUs (AMD EPYC).", "VASP, optB88-vdW relaxation, 2 runs (18 atoms, 4 steps): 3.1 min (96 k-points) and 4.8 min (225 k-points) on 32 vCPUs.", "VASP, optB88-vdW single point with band energies (18 atoms, 225 k-points, bands at 110 k-points): 3.0 min on 32 vCPUs (AMD EPYC).", "Together these used 7.6 vCPU-hours."]}}